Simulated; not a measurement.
{"material": "4 layers of BN, stacked as Ab Ca Ac Ca", "series": ["4 layers of BN: the stacking changes"], "method": "Plane-wave PAW DFT in VASP, with static nuclei and a dipole correction, for a free-standing stack. It's relaxed in r²SCAN+rVV10 at 550 eV and 15×15 k-points, and again in each of rev-vdW-DF2, optB86b-vdW and LDA, on that method's own lattice. The lattice is the lone layer's. HSE06-D3(BJ) gives single points on the r²SCAN+rVV10 structures, at 450 eV and 12×12 k-points. Levels are generalised Kohn–Sham ones, on the mesh and the lines of symmetry, or for HSE06 on its mesh and at the main method's edges and valleys. Spin–orbit coupling is left out unless it's named, and starts with spin were tried in r²SCAN+rVV10. Each layer's type of structure is assumed, and it may never have been made in that form. The stacking is chosen, and keeps its threefold symmetry. It needn't be the lowest. The FFT grids are set by hand, so that compared runs share them, and VASP warns wherever one is under its accurate size.", "definitions": "A stacking's letters are its planes' sites from the bottom, with capitals for the anions and a space between layers. Two layers are parallel if the sites run the same way from the first plane of each to its second. The binding energy is against the layers alone on the same lattice, per area of one interface, and a spacing is between the facing planes of atoms. The potential's step is the electrostatic potential in the vacuum above less that below, and so is positive where the dipole points up. An electron's vacuum level is that much higher below than above. The polarisation is the dipole per area, which is ε₀ times the step. The moved electrons are those that cross the middle of a gap as the layers are put together.", "known_errors": ["Against measurements, r²SCAN+rVV10's mean absolute error, as a share of their mean, is 16% for the steps of BN's and four dichalcogenides' parallel stacks of 2 to 6 layers (chiefly Wang et al., arXiv:2108.07659, and Cao et al., arXiv:2407.20303; 14 values, mostly too low; 18% in changes between like cases, with 13 of 16 the right way; mark met); 0.3% for hexagonal layers' lattice constants, against their bulk crystals' (11 values, mostly too high; 2.2% in changes between like cases, with 53 of 53 the right way; mark met); 1.6% for the distances between layers' middles, against their bulk crystals' (13 values, mostly too high; 3.4% in changes between like cases, with 67 of 67 the right way; mark met). The marks are our own, and were set beforehand.", "r²SCAN+rVV10's steps are 10% off measured ones in bilayers and 20% in thicker stacks, for BN and dichalcogenides. It puts MoS₂'s above those of WS₂, MoSe₂ and WSe₂, where the one study of all four puts it lowest.", "The LDA has no long-range dispersion. Its binding energies in an early sample of bilayers differ from r²SCAN+rVV10's by 34% (144 cases, mostly below, and 50% at worst).", "Band edges and gaps weren't checked against measurements. These methods' gaps, HSE06's included, are usually under a free layer's quasiparticle gap."], "layers": [{"layer": "BN", "structure": "a flat honeycomb", "r²SCAN+rVV10": {"own_lattice_constant_A": 2.498, "strain_percent": 0.0, "size_of_its_own_step_V": 0.0}}], "each_layer_against_the_one_below": ["parallel", "antiparallel", "antiparallel"], "lattice_constant_A": {"r²SCAN+rVV10": 2.498, "rev-vdW-DF2": 2.509, "optB86b-vdW": 2.51, "LDA": 2.489}, "binding_energy_meV_per_A2": {"r²SCAN+rVV10": 21.14, "LDA": 10.15}, "spacings_from_the_bottom_A": {"r²SCAN+rVV10": [3.275, 3.272, 3.286], "rev-vdW-DF2": [3.269, 3.272, 3.285], "optB86b-vdW": [3.255, 3.26, 3.271], "LDA": [3.223, 3.247, 3.247]}, "potential's_step_mV": {"r²SCAN+rVV10": -120.2, "rev-vdW-DF2": -138.1, "optB86b-vdW": -143.3, "LDA": -151.3, "HSE06-D3(BJ)": -113.8}, "methods_agree_on_its_sign": "yes", "polarisation_pC_per_m": {"r²SCAN+rVV10": -1.064, "rev-vdW-DF2": -1.223, "optB86b-vdW": -1.269, "LDA": -1.34, "HSE06-D3(BJ)": -1.008}, "rise_of_the_mean_potential_at_the_atoms_from_each_layer_to_the_next_mV": {"r²SCAN+rVV10": [-91.2, -0.8, -25.8], "rev-vdW-DF2": [-105.0, -2.3, -28.5], "rev-vdW-DF2 with spin–orbit coupling": [-105.0, -2.3, -28.5], "optB86b-vdW": [-114.7, -2.2, -23.7], "LDA": [-128.9, -2.8, -17.0], "HSE06": [-88.0, -1.5, -22.1]}, "electrons_moved_up_across_each_gap_1e12_per_cm2": {"r²SCAN+rVV10": [2.96, -0.02, 0.17]}, "gap_eV": {"r²SCAN+rVV10": 4.906, "rev-vdW-DF2": 4.27, "rev-vdW-DF2 with spin–orbit coupling": 4.27, "optB86b-vdW": 4.284, "LDA": 4.136, "HSE06": 5.633}, "valence_and_conduction_edges_against_the_vacuum_above_eV": {"r²SCAN+rVV10": [-6.089, -1.183], "rev-vdW-DF2": [-6.035, -1.765], "rev-vdW-DF2 with spin–orbit coupling": [-6.035, -1.765], "optB86b-vdW": [-6.003, -1.718], "LDA": [-6.126, -1.99], "HSE06": [-6.622, -0.989]}, "their_places": {"r²SCAN+rVV10": ["0.93 of the way from Γ to K, with 2%, 22%, 44% and 33% on the layers from the bottom", "M, with 13%, 35%, 39% and 12% on the layers from the bottom"], "rev-vdW-DF2 with spin–orbit coupling": ["0.93 of the way from Γ to K, with 1%, 20%, 44% and 35% on the layers from the bottom", "M, with 13%, 34%, 40% and 13% on the layers from the bottom"], "HSE06": ["0.93 of the way from Γ to K, with 2%, 23%, 43% and 32% on the layers from the bottom", "M, with 13%, 34%, 40% and 13% on the layers from the bottom"]}, "r²SCAN+rVV10_structure": {"cell_A": [[2.1632, -1.2489, 0.0], [2.1632, 1.2489, 0.0], [0.0, 0.0, 24.0]], "fractional_positions": {"N": "0.0000 0.0000 0.2952; 0.6667 0.6667 0.4317; 0.0000 0.0000 0.5681; 0.6667 0.6667 0.7050", "B": "0.3333 0.3333 0.2953; 0.0000 0.0000 0.4317; 0.6667 0.6667 0.5681; 0.0000 0.0000 0.7049"}}, "run_times": ["r²SCAN+rVV10 relaxation in VASP, 3 runs (2 atoms): 38 to 69 s each on 8 vCPUs (AMD EPYC).", "r²SCAN+rVV10 relaxation in VASP (8 atoms): 301 s on 16 vCPUs (AMD EPYC).", "r²SCAN+rVV10 single point and bands in VASP (8 atoms): 91 s on 32 vCPUs (AMD EPYC).", "rev-vdW-DF2 relaxation in VASP, 3 runs (2 to 8 atoms): 31 to 352 s each on 8 vCPUs (AMD EPYC).", "rev-vdW-DF2 single point and bands in VASP (8 atoms): 76 s on 16 vCPUs (AMD EPYC).", "rev-vdW-DF2 single point and bands with spin–orbit coupling in VASP (8 atoms): 251 s on 32 vCPUs (AMD EPYC).", "optB86b-vdW relaxation in VASP, 3 runs (2 to 8 atoms): 43 to 500 s each on 8 vCPUs (AMD EPYC, Intel Xeon).", "optB86b-vdW single point and bands in VASP (8 atoms): 163 s on 16 vCPUs (Intel Xeon).", "LDA relaxation in VASP, 3 runs (2 to 8 atoms): 16 to 352 s each on 8 vCPUs (AMD EPYC).", "LDA single point and bands in VASP (8 atoms): 119 s on 16 vCPUs (Intel Xeon).", "r²SCAN+rVV10 single points with spin in VASP (8 atoms): 300 s on 16 vCPUs (AMD EPYC).", "r²SCAN+rVV10 single points of the layers, together and alone, in VASP (8 atoms): 333 s on 16 vCPUs (AMD EPYC).", "HSE06-D3(BJ) single point in VASP (8 atoms): 264 s on 32 vCPUs (AMD EPYC)."]}